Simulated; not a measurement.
{"formula": "Cr3Fe4", "space_group": "I4/mmm", "property": "Bader charges", "method": {"name": "r²SCAN, with Bader's analysis of the density", "program": "our DFT code", "known_error": "In our tests on over 100 crystals, our DFT code's and VASP's mean charges of an element differed by 0.01 e in the median, and by about 0.3 e at most, in perchlorates, where our DFT code's match a calculation with all the electrons."}, "notes": ["Sites are numbered by element in the order of the structure's list, and are given only where an element's atoms differ by 0.05 e or more.", "A Bader charge is not an oxidation state: in a salt it's usually smaller, and in an alloy it also counts how the atoms share the space.", "Our own script averages the atoms' charges, and gives any maximum of the density on a bond between two like atoms of a non-metal or metalloid to those atoms.", "Electrons between the atoms, as in an electride, count as an atom's unless the density has a maximum there.", "The remaining notes are on the crystal's structure and ground state.", "r²SCAN puts the magnetic metals Cr, Fe and Co too low in energy beside many of their compounds, so one that has been made can seem unstable, most of all where that element is among its competing phases.", "r²SCAN can give a metal moments that are too large, or that the real one lacks, and can choose the wrong order."], "structure": {"cell": {"a": 2.919, "c": 20.065}, "sites": [["Cr", "2a", 0, 0, 0], ["Cr", "4e", 0, 0, 0.2864], ["Fe", "4e", 0, 0, 0.1392], ["Fe", "4e", 0, 0, 0.4284]], "relaxed_in": "r²SCAN", "starting_structure": "a calculated one from the Alexandria database"}, "values": {"mean_charges_e": {"Cr": 0.29, "Fe": -0.21}, "charges_of_unlike_sites_e": {"Cr1": 0.45, "Cr2": 0.2, "Fe1": -0.19, "Fe2": -0.24}, "mean_basin_volumes_Å3": {"Cr": 11.8, "Fe": 12.5}}, "ground_state": {"method": "r²SCAN", "program": "our DFT code", "energy_above_hull_meV_per_atom": 164, "magnetic_order": "antiferromagnetic"}, "run_times": {"this_property": ["Our DFT code, r²SCAN single point with Bader charges (14 atoms, 576 k-points, spin-polarised): 41 s on 16 vCPUs (AMD EPYC)."]}}